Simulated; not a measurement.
{"formula": "Ca2Au2Sn", "space_group": "P4/mbm", "property": "electric field gradients and quadrupole couplings", "method": {"name": "r²SCAN", "program": "dft", "known_error": "These runs use's own PAW data, which differ from the ground state's."}, "notes": ["The gradients are for atoms at rest. Vzz is the tensor's principal value of largest size. A coupling is the size of eQVzz/h, for the isotope's tabulated quadrupole moment Q (Stone, IAEA, INDC(NDS)-0833, 2021).", "Spin–orbit coupling is left out, which can move the gradients at and beside Au and Sn. In our tests it moved some heavy elements' by next to nothing, and Bi's in Bi₂Se₃ by over half."], "caution": "Some of these results are doubtful; see the notes after them.", "values": {"sites": {"Ca": {"Vzz_1e21_V_per_m2": 1.86, "asymmetry": 0.11, "isotope": "43Ca", "quadrupole_coupling_size_MHz": 1.83, "highest_NQR_line_MHz": 0.392}, "Au": {"Vzz_1e21_V_per_m2": 27.7, "asymmetry": 0.1, "Vzz_axis": "along c", "isotope": "197Au", "quadrupole_coupling_size_MHz": 366, "highest_NQR_line_MHz": 184}, "Sn": {"Vzz_1e21_V_per_m2": 5.83, "asymmetry": 0.0}}}, "structure": {"cell": {"a": 7.864, "c": 3.913}, "sites": [["Ca", "4g", 0.1743, 0.6743, 0], ["Au", "4h", 0.3741, 0.8741, 0.5], ["Sn", "2b", 0, 0, 0.5]], "relaxed_in": "r²SCAN", "starting_structure": "a calculated one from the Alexandria database"}, "ground_state": {"method": "r²SCAN", "program": "dft", "energy_above_hull_meV_per_atom": 46, "magnetic_order": "none"}, "notes_on_the_results": {"notes": ["By Löwdin's projections in the DFT code, Au's d orbitals hold 9.69 electrons, and dxy + dx²−y² − (dxz + dyz)/2 − dz² is +0.01, with z along the axis of Vzz. These counts move charge from anions to cations, so they compare only between sites with like neighbours, and to about 0.03 electron. A positive imbalance makes Vzz more positive, but uneven p orbitals, which aren't counted, often outweigh it.", "The gradient at Au is less sure than the known error says. Those of linear gold(I) were 11 to 38% too small, and those of square-planar gold(III) up to 1.9 mm/s off, most of all where the measured one is near zero.", "At Ca and Sn, a coarser mesh of k-points may change the gradient by up to a quarter, or by 0.04 × 10²¹ V/m² where it is small."]}, "run_times": {"this_property": ["r²SCAN single point with electric field gradients (10 atoms, 1,664 k-points): 2.4 min on 4 vCPUs (Intel Xeon).", "r²SCAN single point with electric field gradients on a coarser k-mesh as a check (10 atoms, 784 k-points): 72 s on 4 vCPUs (Intel Xeon).", "r²SCAN single point (10 atoms, 400 k-points): 21 s on 4 vCPUs (AMD EPYC).", "Together these used 16 vCPU-minutes."]}}